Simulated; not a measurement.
{"formula": "Sn2SBrCl", "space_group": "P2/c", "property": "relaxed structure and formation energy", "method": {"name": "r²SCAN+rVV10", "program": "our DFT code"}, "notes": ["A learned potential took the relaxation's first steps, and DFT finished it. No distortion of lower symmetry was looked for, except any that an order of spins or orbitals brings, so the crystal may be unstable against one.", "The values with spin–orbit coupling rest on a further run, with no atom moved. All the others leave it out. In our tests on six compounds, our DFT code and VASP differed by 0.01 eV per atom on average in the coupling's effect on the formation energy.", "The hull is built from a list of measured and predicted phases of these elements, in the same method. Most of those were relaxed by a learned potential and then loosely by DFT, which in a few left the potential's cell as it was.", "Our list of phases has no other structure of this formula, so none was compared."], "caution": "Some of these results are doubtful; see the notes after them.", "values": {"formation_energy_eV_per_atom": -0.753, "energy_above_hull_meV_per_atom": 78, "cohesive_energy_eV_per_atom": 3.31, "band_gap_eV": 1.05, "gap_is_direct": false, "least_direct_gap_eV": 1.49, "density_g_per_cm3": 4.27, "volume_Å3_per_atom": 29.91, "magnetic_order": "none", "formation_energy_with_spin_orbit_eV_per_atom": -0.743, "band_gap_with_spin_orbit_eV": 1.02, "least_direct_gap_with_spin_orbit_eV": 1.46, "dimensions_of_bonding": 3, "is_polar": false, "nearest_neighbours_Å": {"Sn–Cl": 2.62, "Sn–S": 2.63, "Sn–Br": 3.15}, "neighbours": {"Sn": "1 Cl at 2.62 Å, 2 S at 2.63 and 2.70 Å and 2 Br at 3.15 and 3.36 Å", "S": "4 Sn (2 at 2.63 and 2 at 2.70 Å)", "Br": "4 Sn (2 at 3.15 and 2 at 3.36 Å)", "Cl": "2 Sn at 2.62 Å (180° apart)"}, "shortest_distances_of_other_pairs_Å": {"Sn–Sn": 3.53}, "lowest_mixture_of_other_formulas": [{"formula": "SnBrCl", "space_group": "Pnma", "share_of_atoms": 0.6, "formation_energy_eV_per_atom": -1.038, "structure_is_from": "OQMD"}, {"formula": "SnS", "space_group": "Pnma", "share_of_atoms": 0.4, "formation_energy_eV_per_atom": -0.522, "structure_is_from": "the Materials Project"}], "energy_above_that_mixture_meV_per_atom": 78}, "structure": {"cell": {"a": 7.111, "b": 6.646, "c": 6.806, "beta": 111.56}, "sites": [["Sn", "4g", 0.2439, 0.3104, 0.0774], ["S", "2e", 0, 0.4893, 0.25], ["Br", "2f", 0.5, 0.7019, 0.25], ["Cl", "2a", 0, 0, 0]], "relaxed_in": "r²SCAN+rVV10", "before_relaxation": {"source": "a calculated one from the Alexandria database", "space_group": "P2/c", "cell": {"a": 7.13, "b": 6.889, "c": 7.003, "beta": 110.18}, "sites": [["Sn", "4g", 0.2387, 0.3125, 0.0637], ["S", "2e", 0, 0.4866, 0.25], ["Br", "2f", 0.5, 0.6805, 0.25], ["Cl", "2a", 0, 0, 0]]}}, "notes_on_the_results": {"notes": ["Through its 2 S, 2 Br and 1 Cl, Sn shares edges with 4 Sn, and corners with 5 Sn (Sn–Br/S/Cl–Sn 68 to 180°).", "The formation energy is relative to grey Sn, orthorhombic S₈, solid Br₂ and Cl₂ molecules.", "No moments survive from a start with parallel spins.", "The band gap is indirect, from Γ to the zone-boundary point k = (0, 0.5, 0). The least direct gap lies at Γ. Here k is in the reciprocal axes of the conventional cell.", "At its size, the gap in r²SCAN+rVV10 is typically 20 to 40% too narrow, by our tests, and can be under half the real one."], "on_the_method": {"known_error": "On compounds with a large volume per atom in our tests, it missed measured formation enthalpies by 0.06 eV per atom and volumes by 1.7% on average. Its competing phases and elements may have used any of our builds. Put on one zero, their energies agreed within 0.13 meV per atom in nine of ten, but about one magnetic run in fifty ended in another state."}}, "run_times": {"relaxation_and_ground_state": ["The learned potential PET-MAD, first guess at the structure, which DFT may not use (10 atoms): 21 s on 4 vCPUs (Intel Xeon).", "Our DFT code, r²SCAN+rVV10 single point, 2 runs (10 atoms): 13 s (3×3×3 k-mesh) and 30 s (36 k-points, spin-polarised) on 4 vCPUs (Intel Xeon).", "Our DFT code, r²SCAN+rVV10 relaxation, 2 runs (10 atoms): 8 s (150 k-points, 2 steps) and 13 s (36 k-points, 8 steps) on 16 vCPUs (Intel Xeon).", "Our DFT code, r²SCAN+rVV10 single point with band energies (10 atoms, 36 k-points, bands at 84 k-points): 6 s on 16 vCPUs (Intel Xeon).", "Our DFT code, r²SCAN+rVV10 single point with band energies (10 atoms, 36 k-points, bands at 20 k-points): 19 s on 4 vCPUs (Intel Xeon).", "Our DFT code, r²SCAN+rVV10+SOC single point with band energies (10 atoms, 3×3×3 k-mesh, bands at 14 k-points): 10 s on 16 vCPUs (Intel Xeon).", "Together these used 15 vCPU-minutes."]}}